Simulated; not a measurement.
{"formula": "Tl3PbZn2F9", "space_group": "P-3m1", "property": "refractive index and optical absorption", "method": {"name": "r²SCAN by independent particles, moved to HSE06's gap, without excitons, local fields, phonons or spin–orbit coupling", "program": "dft", "known_error": "In our tests on 54 crystals with direct gaps over 1.2 eV, it missed the refractive index measured below the gap by 3% on average, while Abbe numbers were about a quarter too high, and absorption near the edge was often only half the measured."}, "notes": ["If p, d or f levels of Tl and Pb form a band edge, spin–orbit coupling mixes them, which can brighten a weak or forbidden transition, though not one that parity forbids, and can shrink the spread between polarisations.", "The onsets share the error of HSE06's gap. In our tests on ten halides of Tl or Pb, HSE06 without spin–orbit coupling missed the measured gap by 0.3 eV on average, either way.", "In our tests on five halides of Tl or Pb, HSE06's gap with the coupling was 0.4 to 1.0 eV narrower than the measured one.", "Coordinates of k are in the reciprocal axes of the conventional cell.", "The remaining notes are on the crystal's structure and ground state.", "Without spin–orbit coupling, the gap in r²SCAN of a halide of Tl or Pb is typically about 10% too narrow.", "With spin–orbit coupling a gap in r²SCAN is usually too narrow, so it needn't be nearer the real one than the gap without."], "caution": "Some of these results are doubtful; see the notes after them.", "values": {"refractive_index_at_long_wavelengths": 1.81, "electronic_permittivity": 3.28, "refractive_index_at_589_nm": 1.85, "birefringence_at_long_wavelengths": 0.002, "birefringence_at_589_nm": 0.001, "abbe_number": 33, "onset_of_direct_absorption_at_1_per_μm_eV": 4.99, "onset_above_band_gap_eV": 0.06, "onset_of_direct_absorption_at_10_per_μm_eV": 5.56, "direct_absorption_at_589_nm_per_μm": 0, "efficiency_of_an_ideal_solar_cell_0.5_μm_thick_by_direct_absorption_percent": 0.0}, "structure": {"cell": {"a": 6, "c": 7.836}, "sites": [["Tl", "1a", 0, 0, 0], ["Tl", "2d", "1/3", "2/3", 0.2877], ["Pb", "1b", 0, 0, 0.5], ["Zn", "2d", "1/3", "2/3", 0.8476], ["F", "3e", 0.5, 0, 0], ["F", "6i", 0.175, 0.825, 0.7045]], "relaxed_in": "r²SCAN", "starting_structure": "a calculated one from the Alexandria database"}, "ground_state": {"method": "r²SCAN", "program": "dft", "energy_above_hull_meV_per_atom": 26, "magnetic_order": "none"}, "notes_on_the_results": {"notes": ["Every transition is moved up by 1.01 eV, which makes the least direct gap 4.93 eV, as in HSE06. That is also its band gap.", "The transition across r²SCAN's least direct gap, at a point near k = (0.34, 0.31, 0.5), is weak: its Kane energy 2|p|²/m is 0.57 eV, as a mean over polarisations (0.84 across c and 0.01 along c). That is summed over the 2 transitions within about 0.03 eV of the lowest. The first transition at that point whose mean Kane energy is 1 eV or more lies 0.96 eV higher.", "Some polarisation reaches 1 per μm at 4.96 eV, and at 5.18 eV all of them do, a spread of 0.22 eV. By axis, it is first reached at 4.96 eV across c and 5.18 eV along c.", "Up to 12 eV, the mean ε₂, smoothed by 0.1 eV, has peaks of 3.3 at 6.3 eV, 4.6 at 7.8 eV and 4.6 at 9.2 eV.", "Spin–orbit coupling, which is left out, narrows the least direct gap by 0.26 eV, and may move the onsets by as much."]}, "run_times": {"this_property": ["HSE06 single point with band energies (15 atoms, 36 k-points, bands at 4 k-points): 40 s on 16 vCPUs (Intel Xeon).", "r²SCAN single point with independent-particle optics (15 atoms, 100 k-points, 121 bands, k·p interpolation between the k-points): 97 s on 4 vCPUs (Intel Xeon).", "r²SCAN single point with independent-particle optics (15 atoms, 100 k-points, 1 k-point for the optics, 28 empty bands): 18 s on 4 vCPUs (Intel Xeon).", "Together these used 18 vCPU-minutes."]}}